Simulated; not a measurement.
{"formula": "Y2Pd5Zn5", "space_group": "Pmmm", "property": "electric field gradients and quadrupole couplings", "method": {"name": "r²SCAN", "program": "our DFT code", "known_error": "In our tests on 74 crystals, 83 quadrupole couplings of various elements lay typically 10% from the measured ones, and within 25% four times in five, though small ones can be far off."}, "notes": ["The gradients are for atoms at rest. Vzz is the tensor's principal value of largest size. A coupling is the size of eQVzz/h, for the isotope's tabulated quadrupole moment Q (Stone, IAEA, INDC(NDS)-0833, 2021). A site's number counts its element's sites in the structure's order."], "caution": "Some of these results are doubtful; see the notes after them.", "values": {"sites": {"Y1": {"Vzz_1e21_V_per_m2": 11.7, "asymmetry": 0.04}, "Y2": {"Vzz_1e21_V_per_m2": 10.9, "asymmetry": 0.08}, "Pd1": {"Vzz_1e21_V_per_m2": 7.25, "asymmetry": 0.51, "isotope": "105Pd", "quadrupole_coupling_size_MHz": 116, "highest_NQR_line_MHz": 33.2}, "Pd2": {"Vzz_1e21_V_per_m2": 5.02, "asymmetry": 0.08, "isotope": "105Pd", "quadrupole_coupling_size_MHz": 80.1, "highest_NQR_line_MHz": 24.0}, "Pd3": {"Vzz_1e21_V_per_m2": -1.35, "asymmetry": 0.8, "isotope": "105Pd", "quadrupole_coupling_size_MHz": 21.6, "highest_NQR_line_MHz": 5.9}, "Zn1": {"Vzz_1e21_V_per_m2": 5.32, "asymmetry": 0.62, "Vzz_axis": "along b", "isotope": "67Zn", "quadrupole_coupling_size_MHz": 15.7, "highest_NQR_line_MHz": 4.42}, "Zn2": {"Vzz_1e21_V_per_m2": 6.54, "asymmetry": 0.28, "Vzz_axis": "at 53° to its shortest bond (to Zn)", "isotope": "67Zn", "quadrupole_coupling_size_MHz": 19.3, "highest_NQR_line_MHz": 5.7}}}, "structure": {"cell": {"a": 4.334, "b": 5.182, "c": 9.099}, "sites": [["Y", "1a", 0, 0, 0], ["Y", "1g", 0, 0.5, 0.5], ["Pd", "1d", 0.5, 0, 0.5], ["Pd", "2q", 0, 0, 0.3198], ["Pd", "2r", 0, 0.5, 0.1672], ["Zn", "1f", 0.5, 0.5, 0], ["Zn", "4v", 0.5, 0.2489, 0.25]], "relaxed_in": "r²SCAN", "starting_structure": "a calculated one from the Alexandria database"}, "ground_state": {"method": "r²SCAN", "program": "our DFT code", "energy_above_hull_meV_per_atom": 19, "magnetic_order": "none"}, "notes_on_the_results": {"notes": ["The gradient at Pd1, Pd2 and Pd3 is what is left of large parts that cancel. In our repeats of gradients over 0.3 × 10²¹ V/m² that passed our other checks, our DFT code's and VASP's sizes differed by over a quarter at 3 of 36 sites of Pd and 12 of 55 of Pt.", "At Y1, Y2, Pd1, Pd2 and Pd3, a coarser mesh of k-points may change the gradient by up to a quarter, or by 0.04 × 10²¹ V/m² where it is small."]}, "run_times": {"this_property": ["Our DFT code, r²SCAN single point with electric field gradients, 2 runs (12 atoms): 15 s (448 k-points) and 20 s (900 k-points) on 16 vCPUs (AMD EPYC)."]}}